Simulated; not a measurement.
{"formula": "LaYRh2Ge4", "space_group": "Immm", "property": "relaxed structure and formation energy", "method": {"name": "r²SCAN", "program": "dft", "known_error": "On alloys and other crystals with few anions or none in our tests, it missed measured formation enthalpies by 0.05 eV per atom and volumes by 1.5% on average. Its competing phases and elements may have used any of our builds. Put on one zero, their energies agreed within 0.13 meV per atom in nine of ten, but about one magnetic run in fifty ended in another state."}, "notes": ["A learned potential took the relaxation's first steps, and DFT finished it. No distortion of lower symmetry was looked for, except any that an order of spins or orbitals brings, so the crystal may be unstable against one.", "The hull is built from a list of measured and predicted phases of these elements, in the same method. Most of those were relaxed by a learned potential and then loosely by DFT, which in a few left the potential's cell as it was.", "In our tests the cohesive energies of 22 transition metals missed by 0.4 eV per atom on average, and a compound carries its elements' errors in proportion.", "The states at the Fermi level are averaged over about 0.1 eV.", "A label such as Ge1 counts that element's sites, in the structure's order.", "The formation energy is relative to double hcp La, hcp Y (ferromagnetic in r²SCAN, unlike the real metal; the moments lower that metal by about 40 meV per Y atom), fcc Rh and diamond Ge.", "Our list of phases has no other structure of this formula, so none was compared."], "structure": {"cell": {"a": 4.356, "b": 8.926, "c": 16.108}, "sites": [["La", "4g", 0, 0.2384, 0], ["Y", "4i", 0, 0, 0.2068], ["Rh", "8l", 0, 0.2462, 0.3503], ["Ge", "4i", 0, 0, 0.4201], ["Ge", "4j", 0.5, 0, 0.0797], ["Ge", "8l", 0, 0.3471, 0.1993]], "relaxed_in": "r²SCAN", "before_relaxation": {"source": "a guess, made by putting other elements into another crystal's structure, and relaxing or resizing it with learned potentials", "space_group": "Immm", "cell": {"a": 4.341, "b": 8.895, "c": 16.183}, "sites": [["La", "4g", 0, 0.2442, 0], ["Y", "4i", 0, 0, 0.2052], ["Rh", "8l", 0, 0.2478, 0.3505], ["Ge", "4i", 0, 0, 0.4199], ["Ge", "4j", 0.5, 0, 0.0784], ["Ge", "8l", 0, 0.3469, 0.1998]]}}, "values": {"formation_energy_eV_per_atom": -0.926, "energy_above_hull_meV_per_atom": 0, "cohesive_energy_eV_per_atom": 5.23, "band_gap_eV": 0.0, "states_at_fermi_level_per_eV_per_atom": 0.32, "unenhanced_sommerfeld_coefficient_mJ_per_K2_per_mol_of_atoms": 0.75, "density_g_per_cm3": 7.68, "volume_Å3_per_atom": 19.57, "magnetic_order": "none", "dimensions_of_bonding": 3, "is_polar": false, "nearest_neighbours_Å": {"Rh–Ge": 2.46, "Y–Ge": 2.98, "La–Rh": 3.25}, "neighbours": {"La": "4 Rh at 3.25 Å and 10 Ge (4 at 3.30, 2 at 3.35 and 4 at 3.44 Å)", "Y": "9 Ge at 2.98 to 3.44 Å and 6 Rh (2 at 3.19 and 4 at 3.27 Å)", "Rh": "5 Ge at 2.46 to 2.59 Å, 3 Y (1 at 3.19 and 2 at 3.27 Å) and 2 La at 3.25 Å", "Ge1": "2 Rh at 2.47 Å, 1 Ge at 2.57 Å, 1 Y at 3.44 Å and 4 La at 3.44 Å [4 more Ge at 3.21 Å]", "Ge2": "2 Rh at 2.53 Å, 1 Ge at 2.57 Å, 2 Y at 2.99 Å and 4 La at 3.30 Å", "Ge3": "3 Rh (2 at 2.46 and 1 at 2.59 Å), 1 Ge at 2.73 Å, 3 Y (2 at 2.98 and 1 at 3.10 Å) and 1 La at 3.35 Å [4 more Ge at 3.21 to 3.23 Å]"}, "shortest_distances_of_other_pairs_Å": {"Rh–Rh": 3.9, "La–Y": 3.95}, "lowest_mixture_of_other_formulas": [{"formula": "LaRhGe2", "space_group": "Cmcm", "share_of_atoms": 0.5, "formation_energy_eV_per_atom": -0.931, "structure_is_from": "the Materials Project"}, {"formula": "YRhGe2", "space_group": "Immm", "share_of_atoms": 0.5, "formation_energy_eV_per_atom": -0.895, "structure_is_by_analogy": true}], "energy_above_that_mixture_meV_per_atom": -13}, "notes_on_the_results": {"notes": ["The relaxed crystal is itself among the listed phases, one built by analogy with a form of LaTmIr₂Ge₄.", "No lower state came from starting with parallel or opposed spins."]}, "run_times": {"relaxation_and_ground_state": ["The learned potential PET-MAD, first guess at the structure, which DFT may not use (16 atoms): 12 s on 4 vCPUs (AMD EPYC).", "r²SCAN single point, 3 runs (16 atoms): from 15 s (128 k-points, light settings) to 21 s (40 k-points, spin-polarised) on 4 vCPUs (AMD EPYC), summing to 52 s.", "r²SCAN single point, 9 runs: from 12 s (16 atoms, 120 k-points, spin-polarised, light settings) to 29 s (32 atoms, 60 k-points, spin-polarised, light settings) on 16 vCPUs (AMD EPYC), summing to 2.5 min.", "r²SCAN relaxation (16 atoms, 135 k-points, 6 steps): 19 s on 16 vCPUs (AMD EPYC).", "r²SCAN single point with band energies (16 atoms, 135 k-points, bands at 123 k-points): 21 s on 16 vCPUs (AMD EPYC).", "Together these used 55 vCPU-minutes."]}}